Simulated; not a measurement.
{"formula": "Ti5Co2Zn4", "space_group": "Pbam", "property": "magnetic ground state among collinear orders", "method": {"name": "r²SCAN", "program": "dft", "known_error": "On metals of V to Ni other than oxides and halides in our tests, it told rightly whether a magnet has a net moment or is an antiferromagnet in 82 of 96, made strong magnets' net moments 14% too large on average, and gave moments to 13 of 22 that have no magnetic order. Its competing phases and elements may have used any of our builds. Put on one zero, their energies agreed within 0.13 meV per atom in nine of ten, but about one magnetic run in fifty ended in another state."}, "notes": ["The moments are spins alone, and a site's is that within a sphere whose radius is about 0.4 of its atom's shortest bond.", "A label such as Ti1 counts that element's sites, in the structure's order.", "r²SCAN puts the magnetic metals Cr, Fe and Co too low in energy beside many of their compounds, so one that has been made can seem unstable, most of all where that element is among its competing phases.", "Plain r²SCAN's moments in the antiferromagnetic metals that we tested were about right where the measured ones are large, but 1 to 2 μB too high where those are about 2 μB or less. Plain r²SCAN also gives moments, small or large, to many metals that have no magnetic order."], "caution": "Some of these results are doubtful; see the notes after them.", "values": {"magnetic_order": "antiferromagnetic", "kind_of_order_is_decided_in_this_method": false, "net_moment_μB_per_formula_unit": 0.0, "site_moments_μB": {"Ti1": [0.78, -0.78], "Ti2": [0.32, -0.32], "Co": [0.68, -0.68]}, "list_of_orders": [{"order": "the ground state's order (spins opposed in all of the Co–Ti2 pairs at 2.37 Å, none of the Ti2–Ti2 pairs at 3.16 Å, all of the Co–Co pairs at 3.87 Å, all of the Co–Ti1 pairs at 4.55 Å and all of the Co–Ti2 pairs at 4.75 Å)", "energy_meV_per_magnetic_atom": -5.7}, {"order": "spins opposed in all of the Co–Ti2 pairs at 2.37 Å, none of the Ti2–Ti2 pairs at 3.16 Å, all of the Co–Co pairs at 3.87 Å, half of the Co–Ti1 pairs at 4.55 Å and all of the Co–Ti2 pairs at 4.75 Å (0.3 to 0.8 μB on only 2/3 of the Ti)", "energy_meV_per_magnetic_atom": -4.3}, {"order": "spins opposed in all of the Co–Ti2 pairs at 2.37 Å, all of the Co–Co pairs at 3.87 Å, half of the Co–Ti1 pairs at 4.55 Å and none of the Co–Ti2 pairs at 4.75 Å (0.3 to 0.8 μB on only 2/3 of the Ti)", "energy_meV_per_magnetic_atom": -4.0}, {"order": "parallel spins (0.8 μB on only 1/3 of the Ti and 0.5 μB on Co)", "energy_meV_per_magnetic_atom": 0}]}, "structure": {"cell": {"a": 6.804, "b": 15.892, "c": 2.937}, "sites": [["Ti", "2a", 0, 0, 0], ["Ti", "4g", 0.1368, 0.4205, 0], ["Ti", "4g", 0.2345, 0.7203, 0], ["Co", "4h", 0.0526, 0.3081, 0.5], ["Zn", "4h", 0.0565, 0.8495, 0.5], ["Zn", "4h", 0.2028, 0.5709, 0.5]], "relaxed_in": "r²SCAN", "starting_structure": "a calculated one from the Alexandria database"}, "ground_state": {"method": "r²SCAN", "program": "dft", "energy_above_hull_meV_per_atom": 15}, "notes_on_the_results": {"notes": ["By their coarse meshes of k-points, the list's energies can be several meV off.", "The magnetic order is undecided, since the lowest states are too close to rank with confidence. One of them has a net moment of 1.3 μB per formula unit, and the values are for another. Spins are parallel out to 2.94 Å, and opposed in all of the Co–Co pairs at 3.87 Å and in all of the Co–Ti1 pairs at 4.55 Å. That leaves out the Ti atoms with smaller moments. The spins form alternating (100) layers, 3.4 Å apart.", "This is the lowest state found from 22 collinear starts. The list's distances and energies, per magnetic atom, are from rougher runs with fewer k-points, on the structure relaxed from parallel spins. With the two compared states relaxed and with the full k-points, this state lies 6.6 meV per magnetic atom below parallel spins. The list leaves out further states, from −3.6 up. The atoms that count as magnetic here are 1/5 of the Ti and all of the Co."]}}